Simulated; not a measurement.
{"formula": "HfMo2O8", "space_group": "P-31c", "property": "vacancy", "of": {"defect": "Hf vacancy", "charge": 0}, "method": {"name": "r²SCAN+rVV10 supercell, relaxed in a fixed cell", "program": "dft", "known_error": "In 25 pure metals the vacancy's energy was 0.3 eV from the measured one on average and up to 1.1 eV off, and five vacancies other than O's in compounds with a gap were 0.2 to 1.1 eV too low; no alloy or metallic compound was checked, and of magnetic compounds only two oxides, whose O vacancies were 0.3 and 0.9 eV too high."}, "notes": ["Only the neutral defect was calculated, though in a crystal with a gap a charged one may cost less.", "An element's sites are numbered in the order in which the structure lists them.", "The values leave out spin–orbit coupling.", "The remaining notes are on the crystal's structure and ground state.", "A real form can lie above another if it is made at high pressure or temperature. DFT can also misrank two forms, as r²SCAN puts rutile above anatase, and hcp Co above bcc.", "In a wide-gap oxide of Ti, V, Nb, Ta, Mo or W, the gap in r²SCAN+rVV10 is typically 0 to 15% below the measured edge of absorption, by our tests."], "caution": "Some of these results are doubtful; see the notes after them.", "values": {"formation_energy_with_its_atom_put_in_its_element_eV": null, "element_as": null, "change_of_net_moment_muB": null}, "structure": {"cell": {"a": 10.069, "c": 11.401}, "sites": [["Hf", "2b", 0, 0, 0], ["Hf", "4f", "1/3", "2/3", 0.0296], ["Mo", "12i", 0.0166, 0.3429, 0.6529], ["O", "12i", 0.0052, 0.1693, 0.1047], ["O", "12i", 0.0514, 0.3643, 0.8001], ["O", "12i", 0.1634, 0.4966, 0.1307], ["O", "12i", 0.1618, 0.5008, 0.5721]], "relaxed_in": "r²SCAN+rVV10", "starting_structure": "a calculated one from the Materials Project"}, "ground_state": {"method": "r²SCAN+rVV10", "program": "dft", "energy_above_hull_meV_per_atom": 22, "magnetic_order": "none"}, "notes_on_the_results": {"notes": ["Those differ slightly, which adds to the error of any difference between the runs, and can by itself fail a check.", "Its energy isn't settled. Of the 23 atoms over 5.2 Å away, it moves 8 by more than the 0.5 Å that is allowed. The largest such move is O's 0.92 Å, so the supercell may be too small for it, or the crystal unstable. With the atom put back, the supercell doesn't return to the crystal's state, but stays 8.71 eV above it. In a supercell of 66 atoms that repeats every 10.1 Å, the calculation gave 13.94 eV for the vacancy on Hf1, against hcp Hf (space group P6_3/mmc). Relaxed again without the vacancy, the supercell stays 8.71 eV above the undistorted crystal, so the vacancy is set against the undistorted one, with only 0.05 eV taken off for that. The cell's net moment changed by 2.00 μB. A lone vacancy's energy in this crystal may be very different, so nothing here counts as a value. A learned potential (PET-OMat) gave DFT its first guess. Five further starting structures for DFT, on one of the sites, had a new bond or two between the vacancy's anions, or one anion moved into the empty site. Those gave no clearly lower form.", "The remaining notes are on the crystal's structure and ground state.", "The crystal lies 22 meV per atom above another structure of this formula, one from the Materials Project in space group C2/c."]}, "run_times": {"this_property": ["The learned potential PET-OMat, relaxations of a supercell with a vacancy (65 atoms, 2 defect positions): 2.5 min on 16 vCPUs (AMD EPYC).", "r²SCAN+rVV10 relaxation in a fixed cell, 15 runs (2×2×2 k-mesh): from 17 s (65 atoms, 8 steps) to 4.1 min (65 atoms, 32 steps) on 16 vCPUs, summing to 32 min.", "r²SCAN+rVV10 single point, 28 runs: from 14 s (65 atoms, 2×2×2 k-mesh) to 2.3 min (65 atoms, 2×2×2 k-mesh, spin-polarised) on 16 vCPUs, summing to 23 min.", "r²SCAN+rVV10 single point (65 atoms, 2×2×2 k-mesh, spin-polarised): 3.8 min on 16 vCPUs (Intel Xeon).", "Together these used 16 vCPU-hours.", "Its runs, timed or not, include those on the perfect crystal, but not any shared ones behind its element's energy."]}}